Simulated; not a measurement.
{"formula": "Ti2Ge3", "space_group": "Cmce", "property": "optical response and colour of a metal", "method": {"name": "r²SCAN", "program": "dft", "known_error": "In our tests on 21 metals, its reflectance near 633 nm missed the measured one by 4 percentage points in the median, but by 19 to 28 in copper, TiN and AuAl₂, and in an earlier test by 38 in VN."}, "notes": ["The spectrum is that of independent particles, without local fields or spin–orbit coupling. The free electrons' damping isn't calculated, but taken as 0.1 eV. The transitions between bands are smeared by 0.1 eV, and their lifetimes, which would smooth peaks and dips, are left out.", "A reflectance is a flat surface's at normal incidence, and the colour is that of its mirror reflection in daylight. They and ε are means over polarisations. The film is free-standing and has that mean ε, and the sunlight is AM1.5G. The sphere is far smaller than the wavelength, and a value for a range is a mean over photon energy.", "The lowest plasmon is taken as the first energy at which ε₁ rises through zero with an ε₂ under 2, or under 5 if that zero is sharp. The strongest peak of energy loss can lie far higher. Over 8 eV ε₁ often grazes zero, so the plasmon can be many eV wide, and another zero could have counted. Its energy hasn't been tested against measurement."], "structure": {"cell": {"a": 5.503, "b": 18.585, "c": 6.561}, "sites": [["Ti", "8e", 0.25, 0.1676, 0.25], ["Ti", "8f", 0, 0.0783, 0.5644], ["Ge", "8e", 0.25, 0.0255, 0.25], ["Ge", "8f", 0, 0.1224, 0.9326], ["Ge", "8f", 0, 0.2239, 0.5723]], "relaxed_in": "r²SCAN", "starting_structure": "a calculated one from the Open Quantum Materials Database"}, "values": {"unscreened_plasma_energy_of_free_electrons_eV": 2.47, "least_unscreened_plasma_energy_over_polarisations_eV": 1.63, "polarisation_of_plasmon_and_onset": "along c", "lowest_plasmon_eV": 18.08, "interband_onset_eV": null, "reflectance_percent": {"450 nm": 52, "550 nm": 53, "633 nm": 56, "650 nm": 57}, "permittivity_at_633_nm": {"ε1": 1.2, "ε2": 24}, "interband_ε2": {"0.5 eV": 56, "0.75 eV": 54, "1 eV": 44, "1.25 eV": 40, "1.5 eV": 34, "2 eV": 24, "3 eV": 18, "5 eV": 15}, "colour_CIELAB": {"L*": 78, "a*": 1, "b*": 1, "C*": 2}, "sunlight_absorbed_by_an_opaque_piece_percent": 42, "daylight_through_a_10_nm_film_percent": 20, "width_of_hyperbolic_range_eV": 0.0, "absorption_of_a_small_sphere_in_water_um2_per_um3": {"400 to 700 nm": 12, "700 to 1350 nm": 3.8}, "mean_interband_ε2_from_800_to_2500_nm": 45}, "ground_state": {"method": "r²SCAN", "program": "dft", "energy_above_hull_meV_per_atom": 124, "magnetic_order": "none"}, "notes_on_the_results": {"notes": ["The free electrons' plasma energy is 2.47 eV (2.5 along a, 1.6 along b and 3.1 along c). The plasmon is given for light polarised along c, where the crystal conducts best. That polarisation's ε₁ first rises through zero at 0.45 eV, but with an ε₂ of 57 that is too damped to count as a plasmon. The lowest zero that is sharp, or has little loss, is the plasmon at 18.08 eV.", "For light polarised along c, the ε₂ of the transitions between bands is already over 1 at 0.3 eV, the lowest energy that is looked at, so no onset is given. A clear window, in which it stays under 1 just above the plasmon, is looked for only where the plasmon lies under 5 eV.", "The absorption of a small sphere of it in water has no strong, clear peak between 0.5 and 5 eV, but rises to 36 μm² per μm³ by 5 eV. The sphere's plasmon needs ε₁ near −3.5 and a small ε₂.", "From 3.07 eV to 4.35 eV, ε₁ is negative for one polarisation and positive for another, and that is the widest of several such stretches. But to count as hyperbolic it has to be larger in size than ε₂ in both, and no such range is 0.05 eV wide. Within that stretch it comes nearest at 3.80 eV, where ε is −1.3 + 16i along a, 0.33 + 15i along b and 2.9 + 17i along c."]}, "run_times": {"this_property": ["r²SCAN single point with independent-particle optics (20 atoms, 200 k-points, 100-point k-mesh for the optics, 274 bands, k·p interpolation between the k-points): 62 s on 16 vCPUs (AMD EPYC)."]}}